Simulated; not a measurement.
{"material": "amorphous Ti₅₃Ga₃₀Si₁₇ oxide", "nominal_atomic_percent": {"Ga": 10.53, "O": 64.91, "Si": 5.96, "Ti": 18.6}, "how_its_cells_were_made": "The learned potential PET-MAD-S 1.6 cooled 6 melts of about 98 atoms (starting temperature 3100 to 3600 K) at 68 to 78 K/ps, with its pressure corrected to DFT's, to 45% of their starting temperature, and then to 300 K in a few ps. VASP, in r²SCAN+rVV10 without spin, then relaxed each glass's atoms and volume at 0 K. Springs kept the hot anions from pairing. So fast a quench leaves more disorder than a real glass has, and the composition may really crystallise or unmix.", "cell": "Number 4 of 6. One cell's values scatter about the glass's.", "atoms_in_the_cell": {"Ga": 10, "O": 63, "Si": 6, "Ti": 18}, "structure": {"method": "A learned potential's quench, last relaxed in r²SCAN+rVV10 by our DFT code.", "cubic_cell_side_angstrom": 10.513, "positions_angstrom": {"Ga": [[3.69, 0.32, 3.92], [6.1, 6.43, 5.64], [2.47, 2.65, 6.18], [9.74, 4.59, 6.27], [8.63, 1.78, 5.0], [1.24, 9.04, 4.09], [9.53, 1.78, 0.4], [6.06, 9.29, 9.24], [1.8, 5.0, 8.44], [4.5, 0.99, 0.04]], "O": [[3.9, 4.09, 1.27], [1.93, 0.12, 3.48], [5.76, 0.57, 9.32], [1.09, 8.6, 5.89], [0.11, 0.8, 1.53], [9.04, 3.64, 0.24], [5.96, 4.4, 5.89], [1.37, 2.66, 4.67], [9.86, 5.82, 1.33], [0.63, 5.72, 5.62], [9.45, 3.56, 7.77], [5.23, 1.64, 1.63], [8.78, 3.67, 5.03], [3.38, 2.27, 9.87], [6.14, 0.3, 6.49], [3.97, 2.08, 4.15], [0.35, 6.19, 8.71], [10.05, 8.57, 7.65], [1.44, 3.52, 7.51], [5.26, 10.04, 3.2], [3.2, 4.37, 5.24], [6.23, 8.39, 5.04], [9.03, 6.29, 6.89], [1.77, 4.91, 10.29], [1.94, 7.2, 1.2], [2.27, 9.27, 8.38], [7.72, 4.32, 2.34], [3.61, 9.97, 5.56], [8.06, 1.34, 1.6], [6.73, 7.75, 2.53], [3.37, 9.99, 0.29], [4.61, 4.88, 8.05], [6.38, 3.27, 10.43], [2.28, 2.52, 2.11], [7.0, 2.11, 4.13], [8.83, 9.54, 0.63], [8.6, 1.69, 9.23], [7.39, 5.94, 4.48], [4.87, 8.65, 7.93], [8.44, 7.46, 9.32], [10.42, 0.12, 8.76], [10.25, 3.4, 2.49], [4.29, 6.84, 5.87], [3.48, 7.15, 9.49], [8.74, 1.16, 6.7], [2.44, 7.64, 3.84], [4.33, 7.19, 2.1], [7.6, 5.16, 8.86], [6.09, 5.89, 0.7], [4.12, 2.5, 6.91], [2.4, 6.36, 7.25], [6.55, 2.8, 7.83], [9.81, 0.92, 3.93], [6.52, 6.89, 7.4], [5.78, 8.49, 0.25], [7.7, 9.72, 8.48], [2.59, 5.37, 3.18], [1.24, 1.18, 6.9], [5.37, 4.18, 3.23], [7.67, 10.01, 3.36], [0.66, 2.41, 9.92], [10.29, 8.8, 3.05], [0.51, 8.29, 10.18]], "Si": [[6.46, 8.95, 3.55], [2.83, 6.81, 2.48], [5.74, 7.32, 1.32], [7.93, 6.52, 8.12], [9.22, 4.35, 1.69], [5.25, 3.61, 7.15]], "Ti": [[0.53, 6.47, 0.13], [9.3, 9.13, 9.46], [6.64, 1.09, 2.63], [5.1, 9.39, 6.26], [9.38, 10.13, 2.32], [5.74, 4.22, 1.29], [2.49, 8.65, 10.1], [0.98, 9.93, 7.36], [4.25, 6.71, 7.91], [7.28, 0.92, 7.8], [2.57, 5.99, 5.21], [7.07, 4.23, 4.19], [7.75, 3.46, 9.27], [2.31, 3.16, 0.38], [0.34, 7.11, 7.01], [0.03, 2.08, 8.21], [0.73, 1.92, 3.19], [3.56, 3.58, 3.24]]}}, "density": {"method": "The volume that VASP's r²SCAN+rVV10 gave after the learned potential's quench.", "known_error": "It was 4% from the measured density (root mean square) in 45 oxide glasses and dense films.", "g_per_cm3": 3.91}, "thermal_conductivity": {"method": "Calculated by the harmonic theory of Allen and Feldman, in r²SCAN+rVV10 without spin, by our plane-wave PAW DFT code. That relaxed the cell's atoms again at its volume, to 0.003 eV/Å, and found its force constants by perturbation theory, at 500 eV and Γ. They were interpolated to 4×4×4 wavevectors, with the long-ranged forces of the Born charges. A mode's diffusivity sums its couplings to the others by the heat flux, and we gave that sum's delta function a Gaussian's standard deviation of 1.3 meV, which is four spacings of the lower half of the modes. The modes have Bose–Einstein statistics, and the structure is frozen at every temperature. Anharmonicity, the long free paths of sound waves, any electrons' heat and a film's interfaces are left out.", "known_error": "It usually reads low, and it failed its check on films. For about 55 bulk oxide glasses at room temperature, it gave a median 0.8 of the measured value, and 0.65 to 1.1 for eight in ten. About a quarter of those were measured as diffusivities, which we multiplied by our own heat capacities. For 19 oxide and nitride films the median was 0.8 too, but that range was 0.5 to 1.6, and it predicted the changes between one laboratory's films no better than assuming none. In–Zn and In–Ga–Zn oxides read 0.45 to 0.75, and no oxide of Hf or Zr could be checked. Other temperatures are nearly unchecked, and the cold values can be much lower still, as Si₃N₄'s was at 100 K.", "at_300_k_w_per_m_k": 0.957, "along_x_y_and_z_at_300_k_w_per_m_k": [0.933, 0.965, 0.972], "by_temperature_w_per_m_k": {"100 K": 0.461, "150 K": 0.651, "200 K": 0.786, "250 K": 0.885, "300 K": 0.957, "400 K": 1.05, "500 K": 1.1, "600 K": 1.14}}, "dielectric_response": {"method": "Perturbation theory in r²SCAN+rVV10 by our DFT code, on a shifted 2×2×2 mesh, with the ions' part from the harmonic modes at Γ. One soft mode can dominate that part in a cell.", "known_error": "These weren't themselves checked against measurements. In 356 oxide cells both constants were a median 2% above those of a method in VASP, whose static constant erred by about 25% against measured oxides. That one was 1.6 to 1.8 times too high for five of nine films with much La or Zr, and only 0.4 to 0.6 of the four highest measured constants, those of Nb₂O₅, SrTa₂O₆, LaLuO₃ and a bismuth borate.", "electronic_dielectric_constant": 4.15, "static_dielectric_constant": 16.8, "mean_born_charges_e": {"Ga": 3.2, "O": -2.21, "Si": 3.83, "Ti": 4.68}}, "run_times": ["r²SCAN+rVV10 relaxation, perturbation theory with a field and Allen–Feldman sums in our DFT code (97 atoms): 450 s on 16 vCPUs (AMD EPYC)."]}